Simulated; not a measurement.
{"formula": "Na3LuF7", "space_group": "Cm", "property": "relaxed structure and formation energy", "method": {"name": "r²SCAN", "program": "dft", "known_error": "On oxides and halides in our tests, it missed measured formation enthalpies by 0.07 eV per atom and volumes by 1% on average. Its competing phases and elements may have used any of our builds. Put on one zero, their energies agreed within 0.13 meV per atom in nine of ten, but about one magnetic run in fifty ended in another state."}, "notes": ["A learned potential took the relaxation's first steps, and DFT finished it. No distortion of lower symmetry was looked for, except any that an order of spins or orbitals brings, so the crystal may be unstable against one.", "The hull is built from a list of measured and predicted phases of these elements, in the same method. Most of those were relaxed by a learned potential and then loosely by DFT, which in a few left the potential's cell as it was.", "A label such as Na1 counts that element's sites, in the structure's order.", "The formation energy is relative to bcc Na, hcp Lu (ferromagnetic in r²SCAN, unlike the real metal; the moments lower that metal by about 25 meV per Lu atom) and F₂ molecules.", "Our list of phases has no other structure of this formula, so none was compared.", "r²SCAN can give a metal moments that are too large, or that the real one lacks, and can choose the wrong order."], "caution": "Some of these results are doubtful; see the notes after them.", "values": {"formation_energy_eV_per_atom": -3.174, "energy_above_hull_meV_per_atom": 60, "cohesive_energy_eV_per_atom": 4.42, "band_gap_eV": 0.0, "states_at_fermi_level_per_eV_per_atom": 0.13, "unenhanced_sommerfeld_coefficient_mJ_per_K2_per_mol_of_atoms": 0.3, "density_g_per_cm3": 4.17, "volume_Å3_per_atom": 13.64, "magnetic_order": "ferromagnetic", "kind_of_order_is_decided_in_this_method": false, "net_moment_μB_per_formula_unit": 1.0, "dimensions_of_bonding": 3, "is_polar": true, "nearest_neighbours_Å": {"Lu–F": 2.12, "Na–F": 2.24}, "neighbours": {"Na1": "7 F at 2.26 to 2.57 Å", "Na2": "7 F at 2.24 to 2.47 Å", "Lu": "7 F at 2.12 to 2.19 Å", "F1, F2, F3 and F5": "1 Lu at 2.12 to 2.19 Å and 3 Na at 2.24 to 2.50 Å", "F4": "1 Lu at 2.19 Å and 3 Na (1 at 2.37, 1 at 2.43 and 1 at 2.57 Å)"}, "shortest_distances_of_other_pairs_Å": {"Na–Lu": 3.54, "Na–Na": 3.54}, "lowest_mixture_of_other_formulas": [{"formula": "NaLuF4", "space_group": "P3", "share_of_atoms": 0.545, "formation_energy_eV_per_atom": -3.953, "structure_is_by_analogy": true}, {"formula": "NaF", "space_group": "Fm-3m", "share_of_atoms": 0.364, "formation_energy_eV_per_atom": -2.951, "structure_is_from": "the Materials Project"}, {"formula": "F2", "space_group": "C2/c", "share_of_atoms": 0.091, "formation_energy_eV_per_atom": -0.048, "structure_is_from": "the Materials Project"}], "energy_above_that_mixture_meV_per_atom": 60}, "structure": {"cell": {"a": 7.923, "b": 7.786, "c": 6.202, "beta": 128.33}, "sites": [["Na", "2a", 0, 0, 0], ["Na", "4b", 0.0046, 0.2727, 0.5359], ["Lu", "2a", 0.4481, 0, 0.9892], ["F", "2a", 0.107, 0, 0.6965], ["F", "2a", 0.3615, 0, 0.2545], ["F", "2a", 0.6625, 0, 0.8902], ["F", "4b", 0.1315, 0.2846, 0.2664], ["F", "4b", 0.3706, 0.2448, 0.7723]], "relaxed_in": "r²SCAN", "before_relaxation": {"source": "a guess, made by putting other elements into another crystal's structure, and relaxing or resizing it with learned potentials", "space_group": "Cm", "cell": {"a": 7.745, "b": 7.545, "c": 6.443, "beta": 126.02}, "sites": [["Na", "2a", 0, 0, 0], ["Na", "4b", 0.0035, 0.2699, 0.5342], ["Lu", "2a", 0.4562, 0, 0.9971], ["F", "2a", 0.1094, 0, 0.7306], ["F", "2a", 0.3578, 0, 0.2497], ["F", "2a", 0.658, 0, 0.8707], ["F", "4b", 0.1426, 0.2924, 0.2658], ["F", "4b", 0.3656, 0.2392, 0.7712]]}}, "notes_on_the_results": {"notes": ["The states at the Fermi level are averaged over about 0.1 eV. Its bands overlap so little that this average may be what gives it most of them, so they and the Sommerfeld coefficient are only rough.", "Through its 7 F, each Na shares edges with 6 Na and 3 Lu, and corners with 2 Na and 1 Lu. Through its 7 F, Lu shares edges with 9 Na, and corners with 3 Na.", "The magnetic order is undecided, since the lowest states are too close to rank with confidence.", "Any gap is under 0.05 eV, as the valence and conduction bands touch or nearly do. The crystal's carriers and moments are those of holes in its anions' p bands. A functional without exact exchange spreads such holes too far, and so can a hybrid on the same symmetric structure. A real crystal would probably trap them, on single anions or in bonds between two, and not be a magnetic metal."]}, "run_times": {"relaxation_and_ground_state": ["The learned potential PET-MAD, first guess at the structure, which DFT may not use (11 atoms): 10 s on 4 vCPUs (AMD EPYC).", "r²SCAN single point, 2 runs (11 atoms): 19 s (60 k-points, spin-polarised) and 20 s (200 k-points, light settings) on 4 vCPUs (Intel Xeon).", "r²SCAN single point, 25 runs (spin-polarised): from 6 s (11 atoms, 200 k-points, light settings) to 51 s (22 atoms, 300 k-points) on 16 vCPUs, summing to 8.1 min.", "r²SCAN relaxation, 4 runs (spin-polarised): from 8 s (11 atoms, 245 k-points, 2 steps) to 70 s (22 atoms, 300 k-points, 4 steps) on 16 vCPUs, summing to 2.6 min.", "r²SCAN single point with band energies, 4 runs (11 atoms, 600 k-points, spin-polarised): from 13 s (bands at 20 k-points) to 70 s (bands at 432 k-points) on 16 vCPUs, summing to 2.9 min.", "Together these used 3.7 vCPU-hours."]}}